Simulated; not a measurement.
{"material": "amorphous Al₀.₇Ti₀.₃O₁.₆₅ on monolayer WSe₂", "family": "amorphous insulators on monolayer channels", "design": {"channel": "WSe2", "host": "Al", "guest": "Ti", "share": 0.3, "nitrogen": 0}, "what": "one periodic stack of amorphous Al₀.₇Ti₀.₃O₁.₆₅ and monolayer WSe₂, with two interfaces", "formula": "Al36Ti16W12H8O90Se24", "method": "A stack is periodic, with one perfect trigonal prismatic sheet of 12 formula units between the two faces of a film of the insulator. The film was melted and quenched alone by the learned potential PET-MAD, with every mass set to 25 u, and four hydrogens on each face, which extra anions balance (two H₂O in an oxide). Restraints kept it within 21 Å, the anions apart, and each hydrogen on an anion near its face. That potential, with D3's dispersion, laid the sheet on the film and set the stack's height. Then r²SCAN+rVV10 relaxed its atoms for up to about eight steps at Γ, and r²SCAN at one other k-point lined up the sheet and the film's middle by the potentials at their atoms. The insulator's edges are medians over 6 cells of the glass alone, which PET-MAD quenched and r²SCAN relaxed. They are from PBE0 with 1/ε∞ of exact exchange, in one snapshot of PET-MAD's zero-point and 300 K vibrations. The sheet is cut from the 2H crystal, as r²SCAN+rVV10 relaxes that. Its edges are the free sheet's in HSE06, each moved as spin–orbit coupling moves r²SCAN's. The code is our DFT code, but for the crystal, the spin–orbit shifts and the glass's ε∞, which are VASP's.", "check_against_measurements": {"summary": "This method failed its check, against 20 barriers for holes by photoemission on MoS₂ and WS₂ of one or more layers. A change of insulator was 1.31 eV off (root mean square), where 0.5 was allowed and predicting no change gives 1.28. The values were 1.0 eV off, and the worst, one each of TiO₂ and ZnO, 2.5 eV. Three changes of channel on silica were 0.95 eV off, against 0.57. Six conduction edges by internal photoemission were from 0.4 eV too low to 1.4 eV too high. These figures are from before hydrogen was tethered to the anions in the melt. The channel's gap, which the barrier for electrons subtracts, is unchecked, as are the density, the permittivity and the bonds.", "properties": {}}, "caveats": ["The barriers rest on the dipoles of the film's faces, which the potential and the assumed amount of hydrogen set, and the standard errors leave that out. The potential feels no long-range field, and nothing keeps a film unpolarised. So a stack's barriers are for the film's middle, between faces whose own can differ by 2 eV. An insulator that is grown on a sheet may meet it quite differently, and its screening of the sheet's gap isn't included.", "A stack has a gap if r²SCAN gives it over 0.3 eV at its one k-point. The others are averaged in, and the mean is unsound if they are the majority.", "By our own rule, a cell is partly crystallised if its cations' strongest Bragg peak is over half a perfect crystal's. Glassy ones have 0.15 to 0.4 of it, and some lie between.", "The hybrid's gaps of these glasses can miss those of real films by about 2 eV either way. Silica's is 9.9 eV against a measured 8.9 (Afanas'ev and Stesmans, 2000).", "The quick quench leaves defects in some films, such as molecules of water, or silicon with under four anions."], "this_stack": {"electron_barrier_ev": 0.899, "hole_barrier_ev": 3.395, "r2scan_gap_at_one_k_point_ev": 1.474}, "mean_of_all_stacks": {"electron_barrier_ev": 0.297, "hole_barrier_ev": 3.999, "percent_with_a_gap": 87.5}, "partly_crystallised": false, "strongest_bragg_peak_of_the_cations": 0.174, "closest_pair_across_without_hydrogen": {"atoms": "Se–O", "angstrom": 2.93}, "hydrogens_on_no_anion": 0, "oxygens_with_two_or_more_hydrogens": 0, "quench_ps": 14.1, "structure_from_learned_potential": {"lattice_angstrom": [[11.424, 0.0, 0.0], [-5.712, 9.894, 0.0], [0.0, 0.0, 25.387]], "sites_fractional": [["W", 0.167, 0.6645, 0.0699], ["Se", 0.8324, 0.3324, 0.0055], ["Se", 0.8335, 0.3312, 0.1356], ["W", 0.3346, 0.9975, 0.0693], ["Se", 0.0001, 0.6641, 0.0042], ["Se", 0.0007, 0.665, 0.1357], ["W", 0.1667, 0.1638, 0.0691], ["Se", 0.8333, 0.8303, 0.0042], ["Se", 0.8337, 0.8309, 0.1357], ["W", 0.3334, 0.4978, 0.0699], ["Se", 0.9993, 0.1638, 0.0046], ["Se", 0.0005, 0.1644, 0.1349], ["W", 0.5006, 0.831, 0.0701], ["Se", 0.1667, 0.4976, 0.0042], ["Se", 0.1667, 0.4976, 0.1354], ["W", 0.5013, 0.3313, 0.0696], ["Se", 0.1673, 0.9969, 0.0038], ["Se", 0.167, 0.9978, 0.1344], ["W", 0.6673, 0.6643, 0.0702], ["Se", 0.3343, 0.3314, 0.0041], ["Se", 0.3325, 0.3293, 0.1344], ["W", 0.8328, 0.9966, 0.0699], ["Se", 0.5008, 0.6643, 0.0046], ["Se", 0.5, 0.6638, 0.1358], ["W", 0.6674, 0.1637, 0.0698], ["Se", 0.3341, 0.8304, 0.0042], ["Se", 0.3342, 0.8318, 0.1355], ["W", 0.8334, 0.4991, 0.0704], ["Se", 0.5014, 0.1646, 0.004], ["Se", 0.5022, 0.1646, 0.1342], ["W", 0.9997, 0.8303, 0.0697], ["Se", 0.6676, 0.4985, 0.0042], ["Se", 0.6664, 0.4974, 0.1357], ["W", 0.0001, 0.3316, 0.0701], ["Se", 0.6669, 0.9971, 0.0043], ["Se", 0.6672, 0.9975, 0.1357], ["O", 0.577, 0.1596, 0.7796], ["Al", 0.5808, 0.8914, 0.5419], ["O", 0.5752, 0.9009, 0.3659], ["O", 0.8974, 0.8201, 0.5063], ["O", 0.4475, 0.4492, 0.5998], ["O", 0.3788, 0.1329, 0.2385], ["O", 0.7566, 0.2417, 0.7069], ["O", 0.7076, 0.295, 0.852], ["O", 0.3367, 0.2559, 0.521], ["O", 0.2658, 0.5078, 0.6672], ["O", 0.6832, 0.7251, 0.4021], ["O", 0.8642, 0.5389, 0.5504], ["O", 0.6179, 0.7701, 0.5084], ["O", 0.6815, 0.9507, 0.6029], ["Al", 0.1298, 0.4177, 0.621], ["Al", 0.647, 0.9098, 0.6712], ["O", 0.9108, 0.1015, 0.537], ["O", 0.8505, 0.9603, 0.4321], ["Ti", 0.9812, 0.1006, 0.4736], ["O", 0.1372, 0.4951, 0.8159], ["Ti", 0.5296, 0.7222, 0.369], ["O", 0.7052, 0.6256, 0.5753], ["Al", 0.3427, 0.8496, 0.7008], ["Al", 0.4649, 0.4231, 0.7617], ["Ti", 0.3582, 0.8614, 0.3902], ["O", 0.5044, 0.687, 0.6011], ["Al", 0.7601, 0.802, 0.4681], ["O", 0.4085, 0.3337, 0.4169], ["O", 0.5722, 0.4889, 0.4994], ["O", 0.8878, 0.2493, 0.7873], ["O", 0.1186, 0.7526, 0.5424], ["O", 0.3076, 0.189, 0.643], ["O", 0.8143, 0.0496, 0.6874], ["O", 0.6406, 0.0465, 0.5096], ["Al", 0.9372, 0.5336, 0.7186], ["Al", 0.484, 0.3357, 0.6398], ["Al", 0.5392, 0.1066, 0.7141], ["Al", 0.989, 0.8124, 0.6928], ["Al", 0.4841, 0.3143, 0.4778], ["O", 0.9673, 0.7812, 0.6203], ["O", 0.97, 0.4339, 0.3846], ["O", 0.0307, 0.706, 0.7237], ["O", 0.0365, 0.4494, 0.7205], ["Al", 0.398, 0.2805, 0.2653], ["O", 0.9201, 0.1915, 0.4282], ["O", 0.3903, 0.7815, 0.5441], ["Al", 0.7219, 0.2181, 0.5214], ["Ti", 0.9516, 0.6134, 0.3879], ["Al", 0.1607, 0.1411, 0.6042], ["O", 0.2561, 0.4942, 0.2805], ["O", 0.2693, 0.8041, 0.6413], ["Al", 0.5918, 0.039, 0.3275], ["Ti", 0.3904, 0.1665, 0.3797], ["O", 0.9822, 0.6211, 0.4555], ["Al", 0.8696, 0.3327, 0.3268], ["O", 0.7971, 0.6014, 0.8657], ["O", 0.646, 0.3943, 0.6039], ["O", 0.1719, 0.3023, 0.5866], ["O", 0.955, 0.7922, 0.3767], ["O", 0.4049, 0.1183, 0.8776], ["O", 0.1103, 0.0376, 0.4518], ["Ti", 0.8524, 0.054, 0.364], ["O", 0.9443, 0.317, 0.9018], ["O", 0.1316, 0.5457, 0.5786], ["O", 0.3688, 0.5316, 0.5204], ["Al", 0.5432, 0.599, 0.5485], ["O", 0.1923, 0.4056, 0.3754], ["Al", 0.712, 0.5155, 0.8103], ["Ti", 0.6749, 0.4615, 0.3237], ["Al", 0.5291, 0.2194, 0.835], ["O", 0.6347, 0.3078, 0.5028], ["Al", 0.7235, 0.3099, 0.6434], ["O", 0.8066, 0.9077, 0.3249], ["O", 0.9922, 0.0606, 0.6275], ["O", 0.2034, 0.8555, 0.4072], ["O", 0.972, 0.2832, 0.6428], ["Al", 0.9659, 0.0312, 0.6978], ["O", 0.5479, 0.2292, 0.6704], ["O", 0.491, 0.2933, 0.3249], ["O", 0.1505, 0.0164, 0.5549], ["O", 0.632, 0.5952, 0.7771], ["O", 0.0535, 0.197, 0.7282], ["Ti", 0.3451, 0.6611, 0.4837], ["O", 0.0176, 0.3714, 0.2938], ["O", 0.4626, 0.0503, 0.3629], ["O", 0.7668, 0.51, 0.3864], ["O", 0.4202, 0.6105, 0.4257], ["O", 0.472, 0.4437, 0.2423], ["Al", 0.0178, 0.8365, 0.5533], ["O", 0.593, 0.743, 0.695], ["O", 0.7438, 0.6313, 0.3014], ["Al", 0.1078, 0.9345, 0.3974], ["O", 0.7647, 0.1562, 0.3389], ["O", 0.7725, 0.6326, 0.6862], ["O", 0.354, 0.005, 0.7205], ["Al", 0.2398, 0.7312, 0.5823], ["O", 0.1174, 0.2403, 0.8341], ["Ti", 0.811, 0.6015, 0.6228], ["O", 0.4971, 0.4469, 0.6934], ["O", 0.2285, 0.2397, 0.2841], ["O", 0.1644, 0.5537, 0.4716], ["O", 0.2232, 0.072, 0.3566], ["Ti", 0.0253, 0.3265, 0.8382], ["O", 0.067, 0.6375, 0.3282], ["Ti", 0.1582, 0.5483, 0.3316], ["Ti", 0.2165, 0.5375, 0.7483], ["O", 0.3179, 0.2242, 0.7544], ["Al", 0.7539, 0.2841, 0.7795], ["Al", 0.8012, 0.7622, 0.3474], ["O", 0.7661, 0.3858, 0.2977], ["Ti", 0.4497, 0.5701, 0.6525], ["Al", 0.2472, 0.0891, 0.496], ["Al", 0.2644, 0.3599, 0.5286], ["O", 0.544, 0.9922, 0.2632], ["O", 0.5282, 0.7264, 0.2866], ["Al", 0.1335, 0.3152, 0.3102], ["O", 0.3053, 0.713, 0.7433], ["O", 0.529, 0.951, 0.6951], ["Al", 0.3614, 0.4503, 0.395], ["Al", 0.6872, 0.4667, 0.5386], ["O", 0.863, 0.4775, 0.6554], ["Al", 0.7106, 0.7124, 0.7268], ["O", 0.7584, 0.2233, 0.5909], ["O", 0.8065, 0.4601, 0.7694], ["Al", 0.9237, 0.2497, 0.7127], ["O", 0.315, 0.4427, 0.7668], ["Al", 0.2785, 0.1002, 0.7049], ["O", 0.1056, 0.9901, 0.6992], ["Al", 0.4299, 0.5484, 0.2762], ["O", 0.5404, 0.371, 0.8135], ["O", 0.3888, 0.1265, 0.4547], ["O", 0.9091, 0.3582, 0.4971], ["Ti", 0.0142, 0.5626, 0.5194], ["O", 0.4094, 0.8276, 0.4493], ["Al", 0.1929, 0.2621, 0.7723], ["O", 0.3208, 0.7017, 0.3536], ["O", 0.0127, 0.1541, 0.3377], ["Ti", 0.8577, 0.1153, 0.6045], ["Ti", 0.0291, 0.3694, 0.4451], ["O", 0.8707, 0.8616, 0.7239], ["O", 0.1338, 0.2931, 0.4789], ["O", 0.4723, 0.5341, 0.3424], ["H", 0.5292, 0.8042, 0.2706], ["H", 0.3045, 0.0808, 0.215], ["H", 0.4866, 0.0234, 0.2484], ["H", 0.1882, 0.1527, 0.3025], ["H", 0.9407, 0.2548, 0.9283], ["H", 0.3594, 0.0219, 0.8752], ["H", 0.8836, 0.6111, 0.8729], ["H", 0.7645, 0.3087, 0.8821]]}, "structure_after_r2scan": {"lattice_angstrom": [[11.424, 0.0, 0.0], [-5.712, 9.894, 0.0], [0.0, 0.0, 25.387]], "sites_fractional": [["W", 0.1634, 0.6179, 0.0808], ["Se", 0.8292, 0.2839, 0.0159], ["Se", 0.8303, 0.2841, 0.1468], ["W", 0.3309, 0.9514, 0.0804], ["Se", 0.9969, 0.6178, 0.0148], ["Se", 0.9969, 0.6177, 0.1469], ["W", 0.1635, 0.1181, 0.0803], ["Se", 0.8298, 0.7835, 0.015], ["Se", 0.8306, 0.7845, 0.1471], ["W", 0.3298, 0.4515, 0.0809], ["Se", 0.9967, 0.1178, 0.0148], ["Se", 0.9972, 0.118, 0.1466], ["W", 0.4972, 0.785, 0.0811], ["Se", 0.1641, 0.4517, 0.0149], ["Se", 0.1629, 0.4513, 0.1467], ["W", 0.4982, 0.2851, 0.0804], ["Se", 0.1634, 0.9509, 0.0148], ["Se", 0.1634, 0.951, 0.1458], ["W", 0.6639, 0.6176, 0.0813], ["Se", 0.3309, 0.2853, 0.0148], ["Se", 0.3302, 0.2843, 0.1457], ["W", 0.8304, 0.9505, 0.0808], ["Se", 0.4973, 0.618, 0.0155], ["Se", 0.4962, 0.618, 0.147], ["W", 0.6643, 0.1163, 0.0806], ["Se", 0.3307, 0.7844, 0.015], ["Se", 0.3301, 0.785, 0.1468], ["W", 0.8306, 0.4517, 0.0809], ["Se", 0.498, 0.1179, 0.0146], ["Se", 0.4999, 0.1182, 0.1452], ["W", 0.9963, 0.7838, 0.0807], ["Se", 0.6644, 0.4522, 0.0148], ["Se", 0.6648, 0.4509, 0.1467], ["W", 0.9974, 0.2848, 0.0808], ["Se", 0.6638, 0.9498, 0.0148], ["Se", 0.6647, 0.9509, 0.1469], ["O", 0.5761, 0.1712, 0.7774], ["Al", 0.5809, 0.9044, 0.5364], ["O", 0.6117, 0.9206, 0.3619], ["O", 0.8975, 0.827, 0.5031], ["O", 0.4473, 0.4624, 0.5973], ["O", 0.3733, 0.1223, 0.2452], ["O", 0.7559, 0.2536, 0.704], ["O", 0.7094, 0.3123, 0.8488], ["O", 0.3336, 0.267, 0.518], ["O", 0.2625, 0.5169, 0.6638], ["O", 0.6894, 0.7363, 0.3989], ["O", 0.8623, 0.5505, 0.5484], ["O", 0.6191, 0.7816, 0.5049], ["O", 0.6789, 0.961, 0.5982], ["Al", 0.1285, 0.4282, 0.6173], ["Al", 0.6439, 0.9204, 0.6665], ["O", 0.9116, 0.114, 0.5335], ["O", 0.853, 0.9716, 0.4291], ["Ti", 0.9821, 0.114, 0.47], ["O", 0.1356, 0.5096, 0.8113], ["Ti", 0.5352, 0.7355, 0.3673], ["O", 0.703, 0.6374, 0.573], ["Al", 0.3422, 0.8622, 0.6972], ["Al", 0.4624, 0.4346, 0.759], ["Ti", 0.3545, 0.8706, 0.3887], ["O", 0.4982, 0.6975, 0.5977], ["Al", 0.7627, 0.8131, 0.4648], ["O", 0.4023, 0.3381, 0.4146], ["O", 0.5692, 0.5, 0.497], ["O", 0.8888, 0.2661, 0.7848], ["O", 0.1172, 0.7624, 0.5389], ["O", 0.3065, 0.2012, 0.6402], ["O", 0.8115, 0.0603, 0.6823], ["O", 0.6411, 0.0601, 0.5052], ["Al", 0.9361, 0.5472, 0.7158], ["Al", 0.4825, 0.3475, 0.6375], ["Al", 0.5385, 0.1185, 0.7118], ["Al", 0.987, 0.8247, 0.69], ["Al", 0.4829, 0.3257, 0.4754], ["O", 0.9657, 0.7923, 0.6176], ["O", 0.9419, 0.4267, 0.3832], ["O", 0.0318, 0.7194, 0.72], ["O", 0.0348, 0.4625, 0.7166], ["Al", 0.4026, 0.277, 0.2677], ["O", 0.9175, 0.2008, 0.4245], ["O", 0.3885, 0.795, 0.5375], ["Al", 0.7217, 0.231, 0.5185], ["Ti", 0.94, 0.6074, 0.3846], ["Al", 0.1599, 0.153, 0.6014], ["O", 0.2741, 0.5044, 0.2744], ["O", 0.2717, 0.815, 0.637], ["Al", 0.5969, 0.0453, 0.3254], ["Ti", 0.3924, 0.1707, 0.3796], ["O", 0.9694, 0.6207, 0.4526], ["Al", 0.8729, 0.3455, 0.3196], ["O", 0.7932, 0.6169, 0.8617], ["O", 0.644, 0.4057, 0.6013], ["O", 0.1701, 0.3131, 0.5826], ["O", 0.9594, 0.7948, 0.3744], ["O", 0.4072, 0.1398, 0.8774], ["O", 0.1109, 0.048, 0.4499], ["Ti", 0.8528, 0.0631, 0.3593], ["O", 0.9431, 0.3475, 0.8994], ["O", 0.1316, 0.5566, 0.5745], ["O", 0.3656, 0.5423, 0.5176], ["Al", 0.5411, 0.6107, 0.5459], ["O", 0.1974, 0.4271, 0.3699], ["Al", 0.7094, 0.5274, 0.8072], ["Ti", 0.6735, 0.4744, 0.3117], ["Al", 0.5299, 0.2326, 0.8334], ["O", 0.6346, 0.3211, 0.5002], ["Al", 0.7215, 0.3208, 0.6408], ["O", 0.8336, 0.9246, 0.3214], ["O", 0.9913, 0.073, 0.6241], ["O", 0.2062, 0.8646, 0.4133], ["O", 0.9708, 0.2952, 0.6395], ["Al", 0.9637, 0.0438, 0.6944], ["O", 0.547, 0.2418, 0.6682], ["O", 0.4978, 0.2928, 0.3268], ["O", 0.1501, 0.0268, 0.5529], ["O", 0.6292, 0.6074, 0.774], ["O", 0.0499, 0.2089, 0.7252], ["Ti", 0.3437, 0.6693, 0.4793], ["O", 0.0306, 0.3966, 0.2903], ["O", 0.4672, 0.0519, 0.3632], ["O", 0.7573, 0.5189, 0.378], ["O", 0.4212, 0.6177, 0.4232], ["O", 0.5038, 0.4472, 0.2513], ["Al", 0.0172, 0.8471, 0.5507], ["O", 0.592, 0.7553, 0.6912], ["O", 0.7503, 0.6492, 0.2953], ["Al", 0.1072, 0.9379, 0.3977], ["O", 0.7689, 0.1696, 0.3301], ["O", 0.773, 0.6467, 0.684], ["O", 0.3523, 0.0166, 0.7171], ["Al", 0.2404, 0.7419, 0.5781], ["O", 0.1147, 0.2577, 0.8312], ["Ti", 0.8087, 0.6126, 0.6206], ["O", 0.4948, 0.4584, 0.6906], ["O", 0.2382, 0.2518, 0.2859], ["O", 0.163, 0.5665, 0.466], ["O", 0.2256, 0.0726, 0.356], ["Ti", 0.0235, 0.3443, 0.8369], ["O", 0.0775, 0.6441, 0.3307], ["Ti", 0.1797, 0.5677, 0.3244], ["Ti", 0.2151, 0.5502, 0.7446], ["O", 0.3139, 0.236, 0.7515], ["Al", 0.7527, 0.2975, 0.7769], ["Al", 0.809, 0.7719, 0.3446], ["O", 0.7752, 0.4062, 0.2893], ["Ti", 0.4474, 0.5812, 0.6497], ["Al", 0.2471, 0.0992, 0.4942], ["Al", 0.2596, 0.3699, 0.5239], ["O", 0.535, 0.9819, 0.2638], ["O", 0.5425, 0.7371, 0.2851], ["Al", 0.1396, 0.3297, 0.3053], ["O", 0.307, 0.7259, 0.7394], ["O", 0.5282, 0.9636, 0.6915], ["Al", 0.3629, 0.4595, 0.3922], ["Al", 0.6853, 0.479, 0.536], ["O", 0.8603, 0.4892, 0.6527], ["Al", 0.7087, 0.7255, 0.7242], ["O", 0.7557, 0.2338, 0.5881], ["O", 0.8045, 0.4732, 0.7655], ["Al", 0.9248, 0.2666, 0.7101], ["O", 0.3127, 0.4553, 0.7635], ["Al", 0.2765, 0.1123, 0.7023], ["O", 0.1036, 0.0026, 0.6957], ["Al", 0.4497, 0.5588, 0.274], ["O", 0.5389, 0.3817, 0.8093], ["O", 0.3914, 0.1363, 0.4544], ["O", 0.9069, 0.3681, 0.4955], ["Ti", 0.0108, 0.5733, 0.5167], ["O", 0.428, 0.836, 0.4414], ["Al", 0.1894, 0.2748, 0.7696], ["O", 0.3392, 0.723, 0.3475], ["O", 0.014, 0.1754, 0.3338], ["Ti", 0.856, 0.1265, 0.6016], ["Ti", 0.0191, 0.3794, 0.4406], ["O", 0.8691, 0.8748, 0.721], ["O", 0.132, 0.3064, 0.4738], ["O", 0.4791, 0.5456, 0.3417], ["H", 0.5399, 0.8128, 0.2684], ["H", 0.2925, 0.0645, 0.2256], ["H", 0.4755, 0.0104, 0.2485], ["H", 0.193, 0.1638, 0.3039], ["H", 0.9414, 0.3049, 0.9325], ["H", 0.3757, 0.0472, 0.8859], ["H", 0.8684, 0.6128, 0.8761], ["H", 0.7689, 0.3269, 0.8783]]}, "definitions": "The barrier for holes is the channel's valence edge less the insulator's, and that for electrons is the insulator's conduction edge less the channel's. By our own rule, the glass's valence edge passes over one filled level for every 20 anions, which in oxides usually puts it 0.2 to 0.7 eV under the highest, and with nitrogen can put it further. Its conduction edge passes over up to as many empty levels that are spread over fewer than ten atoms.", "run_times": ["r²SCAN and HSE06 on the channel in our DFT code, 2 runs (3 to 12 atoms): 24 to 45 s each on 16 vCPUs (AMD EPYC, Intel Xeon).", "melt, quench and vibrations of the glass with PET-MAD, 6 runs (114 atoms): 2,612 to 3,048 s each on 4 vCPUs (AMD EPYC).", "r²SCAN relaxation of the glass in our DFT code, 6 runs (114 atoms): 104 to 600 s each on 16 vCPUs (AMD EPYC, Intel Xeon).", "levels of the glass in our DFT code, once with HSE06 and twice with dielectric-dependent PBE0, 6 runs (114 atoms): 201 to 953 s each on 16 vCPUs (AMD EPYC).", "melt and quench of the film with PET-MAD, 16 runs (150 atoms): 995 to 2,243 s each on 4 vCPUs (AMD EPYC, Intel Xeon).", "relaxation of the sheet on the film with PET-MAD and D3, 16 runs (186 atoms): 412 to 1,109 s each on 4 vCPUs (AMD EPYC).", "r²SCAN+rVV10 relaxation of the stack in our DFT code, 16 runs (186 atoms): 77 to 430 s each on 16 vCPUs (AMD EPYC, Intel Xeon)."]}